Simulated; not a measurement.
{"formula": "YMg2Co", "space_group": "P-1", "property": "magnetic ground state among collinear orders", "method": {"name": "r²SCAN", "program": "dft", "known_error": "On metals of V to Ni other than oxides and halides in our tests, it told rightly whether a magnet has a net moment or is an antiferromagnet in 82 of 96, made strong magnets' net moments 14% too large on average, and gave moments to 13 of 22 that have no magnetic order. Its competing phases and elements may have used any of our builds. Put on one zero, their energies agreed within 0.13 meV per atom in nine of ten, but about one magnetic run in fifty ended in another state."}, "notes": ["The moments are spins alone, and a site's is that within a sphere whose radius is about 0.4 of its atom's shortest bond.", "r²SCAN puts the magnetic metals Cr, Fe and Co too low in energy beside many of their compounds, so one that has been made can seem unstable, most of all where that element is among its competing phases.", "Plain r²SCAN's moments in the antiferromagnetic metals that we tested were about right where the measured ones are large, but 1 to 2 μB too high where those are about 2 μB or less. Plain r²SCAN also gives moments, small or large, to many metals that have no magnetic order."], "caution": "Some of these results are doubtful; see the notes after them.", "values": {"magnetic_order": "antiferromagnetic", "kind_of_order_is_decided_in_this_method": true, "net_moment_μB_per_formula_unit": 0.0, "site_moments_μB": {"Y": [0.08, -0.08], "Co": [1.29, -1.29]}, "list_of_orders_from_another_structure_or_filling": [{"order": "spins opposed in none of the Co–Co pairs at 2.77 Å, all at 4.63 Å, all at 5.31 Å, half at 7.18 Å and half at 7.22 Å", "energy_meV_per_magnetic_atom": -3.5}, {"order": "parallel spins", "energy_meV_per_magnetic_atom": 0}, {"order": "spins opposed in none of the Co–Co pairs at 2.77 Å, none at 4.63 Å, none at 5.31 Å, all at 7.18 Å and all at 7.22 Å", "energy_meV_per_magnetic_atom": 0.9}, {"order": "the ground state's order (spins opposed in half of the Co–Co pairs at 2.77 Å, half at 4.63 Å, all at 5.31 Å, half at 7.18 Å and all at 7.22 Å)", "energy_meV_per_magnetic_atom": 17.9}, {"order": "spins opposed in all of the Co–Co pairs at 2.77 Å, all at 4.63 Å, none at 5.31 Å, all at 7.18 Å and none at 7.22 Å", "energy_meV_per_magnetic_atom": 68}]}, "structure": {"cell": {"a": 5.309, "b": 5.479, "c": 7.19, "alpha": 68.31, "beta": 78.93, "gamma": 61.78}, "sites": [["Y", "2i", 0.2423, 0.3129, 0.3433], ["Mg", "2i", 0.0854, 0.9299, 0.8113], ["Mg", "2i", 0.4065, 0.2813, 0.8425], ["Co", "2i", 0.2957, 0.7073, 0.4993]], "relaxed_in": "r²SCAN", "starting_structure": "a calculated one from the Alexandria database"}, "ground_state": {"method": "r²SCAN", "program": "dft", "energy_above_hull_meV_per_atom": 80}, "notes_on_the_results": {"notes": ["By their coarse meshes of k-points, the list's energies can be several meV off.", "The runs in the list of orders had another structure, spin state or filling of the orbitals than the ground state, so their energies don't measure the coupling of its spins.", "The crystal's relaxation began in space group C2/c with 8 atoms in the primitive cell, and didn't keep that symmetry.", "Spins are parallel out to 2.28 Å, and opposed in all of the Co–Co pairs at 3.26 Å and in half at 4.65 Å. The spins form (101) layers 1.6 to 2.3 Å apart, two up and two down.", "This is the lowest state found from 20 collinear starts. The list's distances and energies, per Co, are from rougher runs with fewer k-points, on one structure from earlier in the search, far from the final one. With the two compared states relaxed and with the full k-points, this state lies 20 meV per Co below parallel spins. The order that is lowest in the list ends 6.9 meV per Co above this one. The list leaves out further states, from +19.8 up.", "This order ends lower than in the list, after a relaxation that strains the crystal by up to 1.2% and shifts atoms by up to 0.25 Å.", "Parallel spins gain 40 meV per Co by a distortion that changes the crystal's symmetry, to which an opposed order led, and the comparison allows for that."]}}